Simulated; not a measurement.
{"formula": "MgHf2Zr2", "space_group": "C2/c", "property": "Bader charges", "method": {"name": "r²SCAN, with Bader's analysis of the density", "program": "our DFT code", "known_error": "In our tests on over 100 crystals, our DFT code's and VASP's mean charges of an element differed by 0.01 e in the median, and by about 0.3 e at most, in perchlorates, where our DFT code's match a calculation with all the electrons."}, "notes": ["A Bader charge is not an oxidation state: in a salt it's usually smaller, and in an alloy it also counts how the atoms share the space.", "Our own script averages the atoms' charges, and gives any maximum of the density on a bond between two like atoms of a non-metal or metalloid to those atoms.", "Electrons between the atoms, as in an electride, count as an atom's unless the density has a maximum there.", "The values leave out spin–orbit coupling."], "structure": {"cell": {"a": 14.106, "b": 5.601, "c": 5.901, "beta": 104.95}, "sites": [["Mg", "4e", 0, 0.0828, 0.25], ["Hf", "8f", 0.1, 0.4195, 0.9526], ["Zr", "8f", 0.1974, 0.0959, 0.6598]], "relaxed_in": "r²SCAN", "starting_structure": "a calculated one from the Alexandria database"}, "values": {"mean_charges_e": {"Mg": 1.39, "Hf": -0.78, "Zr": 0.08}, "mean_basin_volumes_Å3": {"Mg": 7.2, "Hf": 29.3, "Zr": 23.4}}, "ground_state": {"method": "r²SCAN", "program": "our DFT code", "energy_above_hull_meV_per_atom": 83, "magnetic_order": "none"}, "run_times": {"this_property": ["Our DFT code, r²SCAN single point with Bader charges (10 atoms, 420 k-points): 27 s on 16 vCPUs (Intel Xeon)."]}}